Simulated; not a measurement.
{"formula": "AgScP2O7", "space_group": "C2", "property": "dielectric response", "method": {"name": "r²SCAN perturbation theory, at 0 K", "program": "dft", "known_error": "In our tests against measurements, in r²SCAN, electronic permittivities under 5, in transition metals' compounds, were typically 10% off (4 crystals), and static ones under 20 were 4% off (85, mostly measured at room temperature)."}, "notes": ["The indices and the reflectance, at normal incidence, hold well below the gap and above the vibrations, and the polarisability is by Clausius and Mossotti's relation. A single permittivity is a mean over directions, and the single index and the reflectance follow from the mean electronic permittivity. The principal indices are listed lowest first, and the birefringence is their spread.", "Tensors have x along a and y in the plane of a and b, and a Born tensor is that of the atom at its site's listed position, with a row for each direction of the field. An element's sites are numbered in the structure's order.", "The listed frequencies are harmonic, at Γ and transverse, with each degenerate set given once. Stability away from Γ wasn't calculated.", "The static permittivity is for a cell that keeps its shape, so it leaves out any part from a piezoelectric strain.", "The remaining notes are on the crystal's structure and ground state.", "r²SCAN puts Cu's and Ag's filled d levels too high, so such a compound's gap is typically 0.8 to 1.5 eV too narrow, and can close."], "values": {"static_permittivity": 10.3, "electronic_permittivity": 3.24, "ionic_permittivity": 7.03, "refractive_index": 1.8, "principal_refractive_indices": [1.782, 1.806, 1.81], "birefringence": 0.027, "reflectance_below_the_gap": 0.082, "electronic_polarisability_Å3_per_formula_unit": 13.6, "static_permittivity_tensor": [[11.8, 0, -2.4], [0, 8.05, 0], [-2.4, 0, 10.9]], "electronic_permittivity_tensor": [[3.23, 0, 0.05], [0, 3.26, 0], [0.05, 0, 3.22]], "born_charges_e": [{"site": "Ag", "mean": 1.31, "tensor": [[1.26, 0, 0.21], [0, 1.36, 0], [0.28, 0, 1.31]]}, {"site": "Sc", "mean": 4.2, "tensor": [[4.22, 0, 0.1], [0, 4.26, 0], [0, 0, 4.12]]}, {"site": "P", "mean": 4.05, "tensor": [[4.08, -0.13, -0.05], [-0.46, 3.83, -0.09], [-0.01, -0.19, 4.23]]}, {"site": "O1", "mean": -1.99, "tensor": [[-3.35, 0, 0.67], [0, -1.27, 0], [0.6, 0, -1.33]]}, {"site": "O2", "mean": -1.9, "tensor": [[-1.6, -0.18, -0.84], [-0.18, -1.55, -0.15], [-0.84, -0.3, -2.56]]}, {"site": "O3", "mean": -1.95, "tensor": [[-1.4, 0.37, -0.19], [0.5, -2.65, 0.97], [-0.22, 1.02, -1.79]]}, {"site": "O4", "mean": -1.96, "tensor": [[-2.15, -0.44, 0.59], [-0.43, -1.81, 0.71], [0.64, 0.72, -1.92]]}], "infrared_active_frequencies_cm-1": [36, 91, 102, 143, 162, 186, 210, 228, 251, 276, 301, 311, 368, 369, 417, 438, 481, 490, 523, 537, 572, 590, 711, 903, 1024, 1044, 1061, 1075, 1098, 1106], "permittivity_that_each_adds": [1.81, 0.1, 0.09, 0.03, 0.0, 0.0, 0.02, 0.42, 0.78, 1.01, 0.47, 0.7, 0.21, 0.02, 0.0, 0.0, 0.31, 0.04, 0.0, 0.02, 0.14, 0.01, 0.04, 0.24, 0.01, 0.09, 0.14, 0.04, 0.16, 0.11], "other_optical_frequencies_cm-1": [], "highest_polar_longitudinal_frequency_cm-1": 1230}, "structure": {"cell": {"a": 6.813, "b": 8.518, "c": 4.669, "beta": 100.95}, "sites": [["Ag", "2a", 0, 0, 0], ["Sc", "2a", 0, 0.6177, 0], ["P", "4c", 0.2007, 0.2852, 0.417], ["O", "2b", 0, 0.212, 0.5], ["O", "4c", 0.1481, 0.7913, 0.2994], ["O", "4c", 0.1498, 0.443, 0.2728], ["O", "4c", 0.2385, 0.6635, 0.7899]], "relaxed_in": "r²SCAN", "starting_structure": "a calculated one from the Open Quantum Materials Database"}, "ground_state": {"method": "r²SCAN", "program": "dft", "energy_above_hull_meV_per_atom": 15, "magnetic_order": "none"}, "notes_on_the_results": {"notes": ["Of the 7.03 that the ions add to the mean permittivity, 1.81 comes from the vibration at 36 cm⁻¹ (kinetic energy 66% Ag and 19% O), 1.01 from that at 276 cm⁻¹ (56% Sc and 41% O) and 0.78 from that at 251 cm⁻¹ (41% O, 38% Sc and 17% P). The polar vibrations' mean frequency, weighted by what each adds and taken over inverse squares, is 69 cm⁻¹.", "The lowest optical vibration's kinetic energy is 66% Ag and 19% O, and the highest one's 57% O and 43% P.", "The remaining notes are on the crystal's structure and ground state.", "The crystal lies 15 meV per atom above another structure of this formula, one built by analogy with a form of AgInP₂O₇, in space group P2_1/c."]}, "run_times": {"this_property": ["r²SCAN DFPT Γ-point phonons, permittivity and Born charges with their ground state (11 atoms, 75 k-points, further k-points of its own for the field's response): 22 s on 16 vCPUs (Intel Xeon)."]}}